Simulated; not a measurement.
{"series": "added Br (3/4 for each (1×1) cell), on bare fcc (110) faces of the class: metal", "what_changes": "the material, and with it the slab's cell and thickness", "about": "These values are gathered from the members' own records, and the series may have further members that aren't given here. A pair of members is compared in the methods that have both. The methods disagree on it if two put it in opposite orders, each by more than any stated margin, and it's otherwise too close to tell if one is within that margin. Signs are counted likewise. A percentage is null where the mean size is within the margin. Agreement between methods doesn't show that they're right.", "quantities": [{"quantity": "the mean energy of 1/2 Br₂(g) → Br(surface), in eV", "methods_and_checks": ["r²SCAN+rVV10, on the lowest structures that a search on learned potentials and DFT's relaxations found. A mean or a change counts from the starting surface. RPBE and rev-vdW-DF2 are single points on the r²SCAN+rVV10 structures and lattice, and of those only rev-vdW-DF2 has dispersion. The cell keeps the untreated lattice, so a modified layer can be strained. Energies have no zero-point, thermal or spin–orbit terms, and none is a barrier. Against measurements, r²SCAN+rVV10 overbound atoms on metals by a mean 12% of their bonds (28% for halogens), where RPBE erred by 5%, and its shifts of levels were off by 38%. Both missed our marks."], "members": [{"member": "bare Al(110), at 6.7 per nm²", "note": "The added atoms lie on the surface, and break none of its back bonds.", "r²SCAN+rVV10": -2.15, "RPBE": -1.62, "rev-vdW-DF2": -1.96}, {"member": "bare Cu(110), at 8.4 per nm²", "note": "The added atoms lie on the surface, and break none of its back bonds.", "r²SCAN+rVV10": -2.11, "RPBE": -1.18, "rev-vdW-DF2": -1.77}], "agreement": {"margin": 0.03, "all methods": {"on_each_member's_sign": {"agree": 2, "disagree": 0}, "on_each_pair's_order": {"agree": 1, "disagree": 0}}, "RPBE against r²SCAN+rVV10": {"on_each_member's_sign": {"agree": 2, "disagree": 0}, "on_each_pair's_order": {"agree": 1, "disagree": 0}, "mean_difference": 0.73, "mean_absolute_difference_as_percent_of_the_mean_size": 34.3, "mean_absolute_difference_in_changes_between_members_as_percent_of_their_mean_size": 1000.0}, "rev-vdW-DF2 against r²SCAN+rVV10": {"on_each_member's_sign": {"agree": 2, "disagree": 0}, "on_each_pair's_order": {"agree": 1, "disagree": 0}, "mean_difference": 0.265, "mean_absolute_difference_as_percent_of_the_mean_size": 12.4, "mean_absolute_difference_in_changes_between_members_as_percent_of_their_mean_size": 375.0}}}, {"quantity": "the change of the work function, in eV", "methods_and_checks": ["r²SCAN+rVV10, on the lowest structures that a search on learned potentials and DFT's relaxations found. A mean or a change counts from the starting surface. RPBE and rev-vdW-DF2 are single points on the r²SCAN+rVV10 structures and lattice, and of those only rev-vdW-DF2 has dispersion. The cell keeps the untreated lattice, so a modified layer can be strained. Energies have no zero-point, thermal or spin–orbit terms, and none is a barrier. Against measurements, r²SCAN+rVV10 overbound atoms on metals by a mean 12% of their bonds (28% for halogens), where RPBE erred by 5%, and its shifts of levels were off by 38%. Both missed our marks."], "members": [{"member": "bare Al(110), at 6.7 per nm²", "r²SCAN+rVV10": 0.83, "RPBE": 0.79, "rev-vdW-DF2": 0.83}, {"member": "bare Cu(110), at 8.4 per nm²", "r²SCAN+rVV10": 0.77, "RPBE": 0.71, "rev-vdW-DF2": 0.63}], "agreement": {"margin": 0.03, "all methods": {"on_each_member's_sign": {"agree": 2, "disagree": 0}, "on_each_pair's_order": {"agree": 1, "disagree": 0}}, "RPBE against r²SCAN+rVV10": {"on_each_member's_sign": {"agree": 2, "disagree": 0}, "on_each_pair's_order": {"agree": 1, "disagree": 0}, "mean_difference": -0.05, "mean_absolute_difference_as_percent_of_the_mean_size": 6.2, "mean_absolute_difference_in_changes_between_members_as_percent_of_their_mean_size": 33.3}, "rev-vdW-DF2 against r²SCAN+rVV10": {"on_each_member's_sign": {"agree": 2, "disagree": 0}, "on_each_pair's_order": {"agree": 1, "disagree": 0}, "mean_difference": -0.07, "mean_absolute_difference_as_percent_of_the_mean_size": 8.8, "mean_absolute_difference_in_changes_between_members_as_percent_of_their_mean_size": 233.3}}}]}